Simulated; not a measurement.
{"formula": "CuSb2Xe2F16", "space_group": "P2_1/c", "property": "magnetic ground state among collinear orders", "method": {"name": "r²SCAN+rVV10", "program": "dft", "known_error": "On insulators without a U in our tests, it told rightly whether a magnet has a net moment or is an antiferromagnet in 124 of 135, missed measured ordered moments by 0.4 μB on average, and gave an order to 9 of 22 that really have none. Its competing phases and elements may have used any of our builds. Put on one zero, their energies agreed within 0.13 meV per atom in nine of ten, but about one magnetic run in fifty ended in another state."}, "notes": ["The moments are spins alone, and a site's is that within a sphere whose radius is about 0.4 of its atom's shortest bond.", "A label such as F2 counts that element's sites, in the structure's order.", "The values with spin–orbit coupling rest on a further run, with no atom moved and the spins started along c. All the others leave it out.", "Without a U, the gap in r²SCAN+rVV10 of a compound with moments on an open d shell can be several times too narrow."], "caution": "Some of these results are doubtful; see the notes after them.", "structure": {"cell": {"a": 5.477, "b": 13.939, "c": 9.114, "beta": 94.08}, "sites": [["Cu", "2a", 0, 0, 0], ["Sb", "4e", 0.491, 0.0773, 0.7493], ["Xe", "4e", 0.0059, 0.168, 0.3437], ["F", "4e", 0.0652, 0.2468, 0.5184], ["F", "4e", 0.0701, 0.5863, 0.3511], ["F", "4e", 0.1819, 0.0667, 0.6474], ["F", "4e", 0.1915, 0.5853, 0.6362], ["F", "4e", 0.3402, 0.0725, 0.9325], ["F", "4e", 0.3474, 0.5863, 0.9249], ["F", "4e", 0.4799, 0.2117, 0.7623], ["F", "4e", 0.4639, 0.0563, 0.2454]], "relaxed_in": "r²SCAN+rVV10", "starting_structure": "a measured one from the Crystallography Open Database"}, "values": {"magnetic_order": "ferromagnetic", "kind_of_order_is_decided_in_this_method": false, "net_moment_μB_per_formula_unit": 1.0, "magnetisation_T": 0.034, "site_moments_μB": {"Cu": 0.78, "F2": 0.04, "F4": 0.04}, "with_spin_orbit": {"sizes_of_spin_moments_μB": {"Cu": 0.77}, "net_spin_moment_μB_per_formula_unit": 1.0}, "without_it_on_the_same_k_points": {"sizes_of_spin_moments_μB": {"Cu": 0.78}, "net_spin_moment_μB_per_formula_unit": 1.0}, "list_of_orders": [{"order": "spins opposed in none of the Cu–Cu pairs at 5.48 Å and half at 8.33 Å", "energy_meV_per_magnetic_atom": 0.0}, {"order": "parallel spins", "energy_meV_per_magnetic_atom": 0}, {"order": "spins opposed in none of the Cu–Cu pairs at 5.48 Å and all at 8.33 Å", "energy_meV_per_magnetic_atom": 0.0}, {"order": "spins opposed in all of the Cu–Cu pairs at 5.48 Å and none at 8.33 Å", "energy_meV_per_magnetic_atom": 0.1}]}, "ground_state": {"method": "r²SCAN+rVV10", "program": "dft", "energy_above_hull_meV_per_atom": 3}, "notes_on_the_results": {"notes": ["By their coarse meshes of k-points, the list's energies can be several meV off.", "The lowest orders that were compared lie within 1 meV per magnetic atom of each other, so in this method the crystal would order only below about 10 K, if at all, unless other pairs of spins couple more strongly.", "Its volume ends 7% smaller than in the measured structure from which it began. The calculation leaves out thermal and zero-point expansion.", "The magnetic order is undecided, since the lowest states are too close to rank with confidence. One of them has opposed spins and no net moment, and the values are for another.", "This is the lowest state found from seven collinear starts. The list's distances and energies, per Cu, are from rougher runs with fewer k-points, on the structure relaxed from parallel spins. With the full k-points, and relaxed only where that promised a gain, the best other state (spins opposed in none of the pairs at 5.48 Å and all at 8.33 Å) lies within 0.1 meV per Cu of it. An order that turns over less often, as with two layers up and two down, or unevenly, as with one spin in four, lies closer to parallel spins, at 0.0 meV per Cu with the full k-points, but isn't counted as the best other state. In the rougher runs, an opposed order at +0.1 meV per Cu has a gap in r²SCAN+rVV10 that is 0.06 eV wider than parallel spins'. The list leaves out further states, from +0.1 up."]}}